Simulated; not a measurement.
{"formula": "TbErCl6", "space_group": "C2", "property": "band gap", "method": {"name": "HSE06, without phonons or spin–orbit coupling", "program": "our DFT code"}, "notes": ["Real 4f levels can lie within the gap, and absorb light below it.", "Coordinates of k are in the reciprocal axes of the conventional cell.", "The remaining notes are on the crystal's structure and ground state.", "Tb and Er are calculated as trivalent, with their 4f electrons held in the core, so those moments and levels are left out. Their PAW files are pslibrary's, regenerated with an added f projector that was set by agreement with VASP."], "structure": {"cell": {"a": 6.818, "b": 11.763, "c": 6.324, "beta": 110.91}, "sites": [["Tb", "2a", 0, 0, 0], ["Er", "2a", 0, 0.3326, 0], ["Cl", "4c", 0.2201, 0.1687, 0.2526], ["Cl", "4c", 0.2375, 0.343, 0.7556], ["Cl", "4c", 0.244, 0.987, 0.7544]], "relaxed_in": "r²SCAN+rVV10", "starting_structure": "a calculated one from the Open Quantum Materials Database"}, "values": {"band_gap_eV": 5.97, "gap_type": "indirect", "valence_top_at": "Γ", "conduction_bottom_at": "zone-boundary point k = (0, 1, 0)", "least_direct_gap_eV": 6.09, "least_direct_gap_at": "zone-boundary point k = (0, 1, 0)"}, "ground_state": {"method": "r²SCAN+rVV10", "program": "our DFT code", "energy_above_hull_meV_per_atom": 31, "band_gap_eV": 5.1, "magnetic_order_without_4f_moments": "none"}, "notes_on_the_results": {"on_the_method": {"known_error": "In our tests on ten ionic halides to which it gave 4 to 6 eV, HSE06 was 1.1 to 2.6 eV narrower than the measured band gap."}}, "run_times": {"this_property": ["Our DFT code, HSE06 single point with band energies (8 atoms, 3×3×3 k-mesh, bands at 7 k-points): 71 s on 16 vCPUs (Intel Xeon)."]}}